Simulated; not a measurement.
{"formula": "Er5Tl3", "space_group": "P6_3/mcm", "property": "vacancy", "of": {"defect": "Er vacancy", "site": ["Er", "4d", "1/3", "2/3", 0], "charge": 0}, "method": {"name": "r²SCAN supercell, relaxed in a fixed cell", "program": "our DFT code", "known_error": "In 25 pure metals the vacancy's energy was 0.3 eV from the measured one on average and up to 1.1 eV off; no alloy or metallic compound was checked, and of magnetic compounds only two oxides, whose O vacancies were 0.3 and 0.9 eV too high."}, "notes": ["It is in a supercell of 48 atoms that repeats every 11.0 Å.", "Its cell was run without spin, so no moment was looked for.", "The 4f electrons of Er are held in the core, so their moments are left out, and their number can't change beside a vacancy.", "An element's sites are numbered in the order in which the structure lists them.", "The values leave out spin–orbit coupling.", "The remaining notes are on the crystal's structure and ground state.", "Er is calculated as trivalent, with its 4f electrons held in the core, so their moment and levels are left out. Its PAW file is pslibrary's, regenerated with an added f projector that was set by agreement with VASP.", "The ground state's values with spin–orbit coupling are our DFT code's without it, plus the changes that VASP finds in r²SCAN, since our DFT code can't add it with our PAW files that hold 4f electrons in the core."], "caution": "Some of these results are doubtful; see the notes after them.", "values": {"formation_energy_with_its_atom_put_in_its_element_eV": 2.35, "the_same_with_no_atom_moved_eV": 2.68, "element_as": "hcp Er (space group P6_3/mmc, with weak ferromagnetic 5d moments in r²SCAN; another order or stacking of that metal may lie slightly lower)", "change_of_net_moment_without_4f_moments_muB": null}, "structure": {"cell": {"a": 8.875, "c": 6.553}, "sites": [["Er", "4d", "1/3", "2/3", 0], ["Er", "6g", 0.2365, 0, 0.25], ["Tl", "6g", 0.5981, 0, 0.25]], "relaxed_in": "r²SCAN", "starting_structure": "a calculated one from the Materials Project"}, "ground_state": {"method": "r²SCAN", "program": "our DFT code", "energy_above_hull_meV_per_atom": 7, "magnetic_order_without_4f_moments": "none"}, "notes_on_the_results": {"notes": ["Of the sites that DFT relaxed, the cheapest is Er1.", "Relaxing moves the nearest atoms: 6 Tl by 0.02 Å inwards; 2 Er by 0.28 Å inwards.", "A learned potential (PET-OMat) finds the crystal itself ready to distort, which may be its own error, so DFT started from the undistorted crystal. Other minima weren't looked for, and one may be lower. Also relaxed: Er2, at the same energy (its largest move is Tl's 0.36 Å and its shortest new contact is Tl–Tl at 3.23 Å).", "The crystal lies above a mixture that has elemental Er, so Er's chemical potential in it may be above the element's, which would raise the energy by as much.", "The remaining notes are on the crystal's structure and ground state.", "An estimate puts this formula's other structure higher. It rests on a stored DFT result in our DFT code's r²SCAN+rVV10, shifted by a fit to the scale of our DFT code's r²SCAN. Only the shift depends on a structure that a learned potential relaxed.", "Its lanthanide's own metal may have a lower magnetic order or stacking than we have counted, which could raise the energy above the hull slightly.", "In r²SCAN the crystal came out without moments, but a metal with much Er can have a lower state with weak 5d moments, as the element has. The crystal's height above the hull, if any, would then be slightly too high."]}, "run_times": {"this_property": ["The learned potential PET-OMat, relaxations of a supercell with a vacancy (47 atoms, 2 defect positions): 29 s on 16 vCPUs (Intel Xeon).", "Our DFT code, r²SCAN relaxation in a fixed cell, 3 runs (3×3×3 k-mesh): from 59 s (48 atoms, 5 steps) to 5.0 min (47 atoms, 9 steps) on 16 vCPUs, summing to 8.4 min.", "Our DFT code, r²SCAN single point, 4 runs: from 31 s (16 atoms, 324 k-points) to 5.3 min (47 atoms, 108 k-points) on 16 vCPUs, summing to 7.1 min.", "Our DFT code, r²SCAN single point (16 atoms, 81 k-points): 32 s on 4 vCPUs (Intel Xeon).", "Together these used 4.3 vCPU-hours.", "Its runs, timed or not, include those on the perfect crystal, but not any shared ones behind its element's energy."]}}